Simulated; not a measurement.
{"formula": "MgTiO(BO3)", "space_group": "Pmc2_1", "property": "effective masses", "method": {"name": "r²SCAN+U without spin–orbit coupling or phonons, as the bare bands' conductivity masses, averaged over each edge's carriers at 300 K", "program": "The DFT code and BoltzTraP2 26.3.1"}, "notes": ["A carrier's mass is the harmonic mean over directions.", "The distance to the next band is the least at one k-point, among the states within 0.1 eV of the edge.", "The moments are held in their order, which a real crystal may have lost at 300 K. Another order, even of nearly the same energy, can halve or double a heavy mass.", "Values are capped at 50 mₑ. A heavier mass is only rough, and the interpolation's noise can make it far too light.", "These masses can depend strongly on the U, and with the same U two codes differed by a quarter in one of our tests. Real carriers in such a crystal may hop as small polarons, which are left out.", "The remaining notes are on the crystal's structure and ground state.", "r²SCAN+U can choose the wrong magnetic order, or give one to a crystal that really has none.", "A U can give moments to a compound with one d electron that really has none, as it does the metal SrVO₃, and VO₂, whose ions really pair."], "caution": "Some of these results are doubtful; see the notes after them.", "structure": {"cell": {"a": 3.151, "b": 9.43, "c": 9.321}, "sites": [["Mg", "2a", 0, 0.0544, 0], ["Mg", "2a", 0, 0.3181, 0.4773], ["Ti", "2b", 0.5, 0.1788, 0.7178], ["Ti", "2b", 0.5, 0.4482, 0.2009], ["B", "2a", 0, 0.371, 0.9312], ["B", "2b", 0.5, 0.1293, 0.2638], ["O", "2a", 0, 0.1373, 0.6002], ["O", "2a", 0, 0.2398, 0.8669], ["O", "2a", 0, 0.3818, 0.077], ["O", "2a", 0, 0.495, 0.8511], ["O", "2b", 0.5, 0.0067, 0.3476], ["O", "2b", 0.5, 0.1202, 0.1195], ["O", "2b", 0.5, 0.2619, 0.3327], ["O", "2b", 0.5, 0.3729, 0.6123]], "relaxed_in": "r²SCAN+U (U = 1.4 eV on Ti)", "starting_structure": "a calculated one from the Alexandria database"}, "values": {"electron_mass_mₑ": 16, "electron_masses_by_direction_mₑ": {"along b": 7.0, "along a": 28, "along c": "over 50"}, "electron_density_of_states_mass_mₑ": 16, "effective_density_of_conduction_states_at_300_K_per_cm3": 1.6e+21, "distance_to_the_next_conduction_band_of_its_spin_eV": 0.0, "hole_mass_mₑ": "over 50", "hole_masses_by_direction_mₑ": {"along b": "over 50", "along a": "over 50", "along c": "over 50"}, "hole_density_of_states_mass_mₑ": 33, "effective_density_of_valence_states_at_300_K_per_cm3": 4.7e+21, "distance_to_the_next_valence_band_of_its_spin_eV": 0.0}, "ground_state": {"method": "r²SCAN+U", "program": "dft", "energy_above_hull_meV_per_atom": 0, "magnetic_order": "antiferromagnetic"}, "notes_on_the_results": {"notes": ["Electrons: 6.95 mₑ along b, 27.7 along a and 230 along c, with a harmonic mean of 16.3. Their density-of-states mass, with all bands and valleys, is 16.2 mₑ. At the edge's own wavevector, the next band of its spin lies 0.01 eV higher. Among the states within 0.1 eV of the edge, that vertical distance falls to zero.", "Holes: 130 mₑ along b, 250 along a and 1400 along c, with a harmonic mean of 250. Their density-of-states mass, with all bands and valleys, is 32.9 mₑ. Two bands of one spin meet at the edge, to within 5 meV.", "The magnetic cell is twice as large as the crystal's primitive cell. That folds the bands, so the next band can be the same one, brought from another wavevector."], "on_the_method": {"known_error": "We have no test on magnets or on bands as narrow as its electrons' and holes', whose masses depend strongly on the functional and the U, and whose real carriers often hop as small polarons."}}, "run_times": {"this_property": ["r²SCAN+U single point with band energies, 5 runs (56 atoms, 72 k-points, spin-polarised): from 46 s (bands at 2 k-points) to 12 min (bands at 320 k-points) on 16 vCPUs (Intel Xeon), summing to 30 min.", "BoltzTraP2, band interpolation and Boltzmann transport (56 atoms, 24 bands, 118 irreducible k-points): 6 s on 4 vCPUs (Intel Xeon).", "Together these used 8.1 vCPU-hours."]}}